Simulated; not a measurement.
{"what": "The least recoil energy that knocks H off a surface, as in sputtering and in the ion step of plasma atomic layer etching", "surface": "bare Si(100), with buckled dimers (p(2×2)), then modified (added HF: 1 in the cell, or 0.8 per nm²)", "kick": "It's given to the H atom, along the outward normal.", "series": "Other records change the material, its ending, the modifier, its coverage, the kicked atoms or the angle.", "method": "Born–Oppenheimer molecular dynamics in plane-wave PAW DFT, with r²SCAN in VASP, a cutoff of 400 eV and no dipole correction. It has a shifted 2×2 mesh, Gaussian smearing of 0.08 eV, whose free energy it follows, and the PAW files F, H and Si.", "search": "The kicked atoms are given one common velocity, and the rest start still, at 0 K. Velocity Verlet moves them on VASP's forces, with no thermostat and a time step that keeps each move under about 0.1 Å. As bonds stretch, the electrons are solved again from spin-polarised starts, and a lower state is taken. A trial near the threshold then goes back to about where that state became the lower. The energy that it still gains is added to the outward motion of the kicked atoms and their ligands. A trial ends once the leading atom has turned back, or has come clear, with whatever it carries, by 2.5 Å more than the covalent radii's sum and at least 4 Å, or by 0.8 Å less once it's over the whole slab and pulled by under 0.2 eV/Å. One that does neither in 1.6 ps or 700 steps, or that nears the slab's next image, counts as not leaving. One that is clear counts as leaving if it has energy to spare. That is its kinetic energy along the normal, less the binding that remains and the numerical drift of the total energy, of which a hot molecule, or one with atoms that weren't kicked, is charged only its rise's share. The binding comes from the slab and the fragment calculated apart, each neutral and as it stands. Kicks are tried until one that takes it off and one that doesn't lie within 6%. That assumes that a stronger kick never does less, which can fail where the atom runs into others or can take them with it. Where that seemed likely, a weaker kick was tried too.", "limits": "This is one site and one direction, and counts only the first flight. What leaves is taken to be neutral, and the electrons stay in their lowest state that was found. Their total spin is free to change, which a real flight may be too quick for, and would then cost more. There are no vibrations, which would spread the threshold, and no spin–orbit coupling, which would lower it for a heavy open-shell atom. It isn't the ion energy at which sputtering begins, since an ion passes on only part of its energy, and that has to be turned outwards.", "check_against_measurements": "Three thresholds in r²SCAN were checked against electron-beam damage. A threshold's largest part is the energy to free an atom, which was checked by 24 elements' cohesive energies, without zero-point or spin–orbit terms. In r²SCAN those are a mean of 0.36 eV (6%) off, and the differences between elements 0.51 eV (25%), of which 94% have the right sign. The three thresholds meet the marks that were set beforehand, but those differences miss theirs, of 20%, so a comparison between elemental solids is rough. Its bonds to other elements weren't checked.", "slab": "FH₁₇Si₅₆, over 118 Å². The slab was cut from the bulk crystal, with 7 atomic layers and an H-capped back. The lowest 2 layers and their H are held. Of the surface before its modification: The p(2×2) buckling stands in for the real face's closely related c(4×2). The modified layer is the lowest, in r²SCAN+rVV10 in our DFT code, of those that learned potentials proposed after 4,177 trial structures. A plasma leaves a layer that is less ordered, and often thicker. Its lattice is r²SCAN+rVV10's, from our DFT code. Its free atoms were relaxed in r²SCAN in VASP, to a largest force of 0.04 eV/Å.", "threshold_in_r²SCAN": {"eV": 3.57, "between_eV": [3.475, 3.666], "found": "as the middle of those two kicks, to within 2.7%", "the_H_leaves_just_above_it_as": "H", "ratio_to_the_frozen_removal_energy": 1.03}, "the_kicked_atoms": {"about": "In r²SCAN, before the kick. Bonds are judged by distance, up to 1.25 times the covalent radii's sum, but none is counted between a compound's cations, and only one for an H on a non-metal. Bader's charges scatter by about 0.1 e between like atoms, and divide a bond between the host's own atoms unreliably.", "kicked_mass_Da": 1.0, "depth_of_the_H_under_the_highest_atom_Å": 0.07, "bonds_to_the_rest_Å": {"H–Si": [1.49]}, "Bader_charges_e": {"the_kicked_H": -0.6, "mean_of_the_atoms_that_hold_it": {"Si": 0.64}}, "the_slab's_gap_on_these_k_points_eV": 0.64}, "frozen_removal_energy": {"about": "The energy to take the kicked atoms far away with every atom frozen, theirs and the slab's, as single points on the r²SCAN structure. The slab and the free atoms are each neutral, and each the lowest that a few starting spins led to. The other methods start from r²SCAN's electronic states, and only rVV10 has long-range dispersion. Nothing relaxes, so it's more than a desorption energy.", "eV": {"r²SCAN": 3.47, "r²SCAN+rVV10": 3.48, "PBEsol": 3.45, "RPBE": 3.31, "HSE06": 3.46}, "the_methods": "agree that it costs energy", "spread_eV": 0.18, "spread_%_of_r²SCAN's": 5.2, "moments_in_r²SCAN_μB": {"free H": 1, "the slab that is left": 1.0}}, "trials_in_r²SCAN": [{"kick_eV": 3.475, "outcome": "the H turned back", "after_fs": 41, "steps_calculated": 45, "highest_rise_Å": 2.18, "gained_by_changes_of_spin_state_eV": 0.03, "drift_of_the_total_energy_%_of_the_kick": -0.2}, {"kick_eV": 3.666, "outcome": "H leaves", "after_fs": 19, "steps_calculated": 27, "highest_rise_Å": 2.3, "kinetic_energy_along_the_normal_eV": 0.18, "binding_that_remains_eV": 0.09, "spare_eV": 0.09, "gained_by_changes_of_spin_state_eV": 0.01, "drift_of_the_total_energy_%_of_the_kick": -0.1}, {"kick_eV": 5.162, "outcome": "H leaves", "after_fs": 10, "steps_calculated": 26, "highest_rise_Å": 2.31, "kinetic_energy_along_the_normal_eV": 1.72, "binding_that_remains_eV": 0.08, "spare_eV": 1.63, "gained_by_changes_of_spin_state_eV": 0.01, "drift_of_the_total_energy_%_of_the_kick": 0.0}], "the_slowest_flight_that_left": {"about": "In r²SCAN, after the kick of 3.666 eV. The rise, the kinetic energy and the pull are along the normal, for the centre of mass of the kicked atoms with any ligands that hung on them, less any that have broken away. Their moment is that within the PAW spheres, which hold only part of it.", "columns": ["fs", "rise_Å", "kinetic_energy_eV", "the_cell's_potential_energy_eV", "pull_back_eV_per_Å", "moment_μB"], "rows": [[2.15, 0.53, 2.56, 1.1, 2.91, 0.0], [4.98, 1.05, 1.15, 2.47, 2.37, 0.0], [9.26, 1.56, 0.5, 3.09, 0.78, 0.32], [15.41, 2.06, 0.24, 3.35, 0.32, 0.36]], "hardest_pull_eV_per_Å": 2.91, "at_a_rise_of_Å": 0.53, "as_H_comes_clear": {"angle_from_the_normal_deg": 26, "kinetic_energy_of_its_sideways_motion_eV": 0.04, "kinetic_energy_of_the_slab_eV": 0.03, "largest_move_of_an_atom_of_the_slab_Å": 0.07}}, "least_energy_of_a_particle_that_could_give_the_kick": {"about": "By the kinematics of one elastic head-on collision, from the r²SCAN threshold. They hold only for one direct hit from behind the atom, as by an electron that has crossed a thin foil, and aren't thresholds for a plasma's ions.", "an_ion_eV": {"He": 5.55, "Ne": 19.7, "Ar": 37.2, "Kr": 76.0, "Xe": 118.0}, "an_electron_keV": 1.64}, "tests_of_the_method": {"The frozen removal energy in r²SCAN on a Γ-centred 3×3 mesh": {"eV": 3.47, "difference_eV": 0.0, "difference_%": 0.0}}, "structure": {"about": "In Å, with atoms counted from 0.", "cell": [[10.872, 0.0, 0.0], [0.0, 10.872, 0.0], [0.0, 0.0, 24.4]], "symbols": ["Si", "Si", "Si", "Si", "Si", "Si", "Si", "Si", "Si", "Si", "Si", "Si", "Si", "Si", "Si", "Si", "H", "H", "H", "H", "H", "H", "H", "H", "H", "H", "H", "H", "H", "H", "H", "H", "Si", "Si", "Si", "Si", "Si", "Si", "Si", "Si", "Si", "Si", "Si", "Si", "Si", "Si", "Si", "Si", "Si", "Si", "Si", "Si", "Si", "Si", "Si", "Si", "Si", "Si", "Si", "Si", "Si", "Si", "Si", "Si", "Si", "Si", "Si", "Si", "Si", "Si", "Si", "Si", "H", "F"], "positions": [[5.436, 5.436, 2.928], [8.154, 8.154, 2.928], [5.436, 0.0, 2.928], [8.154, 2.718, 2.928], [0.0, 5.436, 2.928], [2.718, 8.154, 2.928], [0.0, 0.0, 2.928], [2.718, 2.718, 2.928], [9.513, 6.795, 4.287], [1.359, 9.513, 4.287], [9.513, 1.359, 4.287], [1.359, 4.077, 4.287], [4.077, 6.795, 4.287], [6.795, 9.513, 4.287], [4.077, 1.359, 4.287], [6.795, 4.077, 4.287], [4.622, 4.638, 2.007], [6.25, 6.233, 2.007], [7.356, 7.339, 2.007], [8.951, 8.968, 2.007], [4.644, 10.056, 2.0], [6.227, 0.815, 2.0], [7.338, 1.927, 2.0], [8.969, 3.509, 2.0], [0.791, 6.251, 2.0], [10.08, 4.62, 2.0], [3.533, 8.945, 2.0], [1.903, 7.362, 2.0], [0.814, 0.798, 2.007], [10.057, 10.074, 2.007], [1.92, 1.904, 2.007], [3.515, 3.532, 2.007], [8.109, 5.481, 5.642], [-0.011, 8.164, 5.647], [8.188, -0.04, 5.645], [10.879, 2.711, 5.646], [1.381, 6.784, 6.919], [4.063, 9.526, 6.884], [1.341, 1.377, 7.092], [4.101, 4.069, 7.092], [0.001, 5.434, 8.239], [2.76, 8.139, 8.223], [-0.014, 0.005, 8.487], [2.714, 2.732, 8.486], [3.963, 6.838, 9.761], [6.752, 9.628, 9.762], [4.13, 1.264, 9.71], [6.951, 4.085, 9.775], [2.313, 5.87, 11.19], [4.984, 8.606, 10.942], [3.286, -0.568, 10.933], [6.199, 2.006, 10.49], [13.547, 0.042, 5.638], [5.425, 2.728, 5.647], [13.629, -5.47, 5.645], [16.327, -2.737, 5.639], [6.805, 1.336, 6.92], [9.488, 4.102, 6.906], [6.781, -4.062, 7.106], [9.521, -1.382, 7.093], [5.449, -0.043, 8.223], [8.154, 2.718, 8.239], [5.434, -5.436, 8.517], [8.154, -2.716, 8.517], [9.367, 1.358, 9.767], [12.233, 4.221, 9.768], [9.505, -4.234, 9.774], [12.326, -1.412, 9.708], [7.721, 0.405, 11.192], [10.178, 3.412, 10.505], [8.604, -5.886, 11.229], [11.582, -3.479, 10.492], [5.316, 8.274, 12.357], [2.845, -0.129, 12.427]], "held_atoms": [0, 1, 2, 3, 4, 5, 6, 7, 8, 9, 10, 11, 12, 13, 14, 15, 16, 17, 18, 19, 20, 21, 22, 23, 24, 25, 26, 27, 28, 29, 30, 31], "kicked_atoms": [72], "direction_of_the_kick": [0, 0, 1], "moves_of_over_0.2_Å_by_the_end_of_the_trial_at_3.666_eV": {"H 72": [-0.32, 0.33, 2.3]}}, "run_times": ["r²SCAN relaxation in VASP (74 atoms): 359 s on 32 vCPUs (AMD EPYC).", "single point in VASP (r²SCAN), 6 runs (73 to 74 atoms): 64 to 501 s each on 32 vCPUs (AMD EPYC, Intel Xeon).", "single points of a free atom or molecule in VASP, in several spin states (r²SCAN) (1 atoms): 19 s on 16 vCPUs (Intel Xeon).", "a leg of a r²SCAN trajectory in VASP, 3 runs (74 atoms): 1,203 to 2,128 s each on 32 vCPUs (AMD EPYC, Intel Xeon).", "single points in VASP (r²SCAN, r²SCAN+rVV10, PBEsol, RPBE), 2 runs (73 to 74 atoms): 142 to 237 s each on 32 vCPUs (AMD EPYC).", "single points of a free atom or molecule in VASP, in several spin states (r²SCAN, r²SCAN+rVV10, PBEsol, RPBE) (1 atoms): 44 s on 16 vCPUs (Intel Xeon).", "r²SCAN single point in VASP, with Bader's charges by critic2 (74 atoms): 83 s on 32 vCPUs (AMD EPYC).", "single points in VASP (r²SCAN, HSE06), 2 runs (73 to 74 atoms): 781 to 836 s each on 32 vCPUs (AMD EPYC).", "single points of a free atom or molecule in VASP, in several spin states (r²SCAN, HSE06) (1 atoms): 64 s on 16 vCPUs (AMD EPYC)."]}